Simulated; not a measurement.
{"formula": "ZrS2", "space_group": "P6_3mc", "property": "dielectric response", "method": {"name": "r²SCAN perturbation theory for the field, and r²SCAN+rVV10 finite displacements for the vibrations, at 0 K", "program": "dft"}, "notes": ["In our tests on crystals that have gaps under 1.5 eV and no Pb or Bi, the electronic permittivity was up to 40% off.", "The indices and the reflectance, at normal incidence, hold well below the gap and above the vibrations, and the polarisability is by Clausius and Mossotti's relation. A single permittivity is a mean over directions, and the single index and the reflectance follow from the mean electronic permittivity. The principal indices are listed lowest first, and the birefringence is their spread.", "Tensors have x along a and y in the plane of a and b, and a Born tensor is that of the atom at its site's listed position, with a row for each direction of the field. An element's sites are numbered in the structure's order.", "The listed frequencies are harmonic, at Γ and transverse, with each degenerate set given once. Stability away from Γ wasn't calculated.", "The static permittivity is for a cell that keeps its shape, so it leaves out any part from a piezoelectric strain.", "The remaining notes are on the crystal's structure and ground state.", "The gap in r²SCAN+rVV10 is typically 20 to 30% too narrow, by our tests."], "values": {"static_permittivity": 29.9, "electronic_permittivity": 7.87, "ionic_permittivity": 22.1, "refractive_index": 2.8, "principal_refractive_indices": [2.178, 3.07, 3.07], "birefringence": 0.892, "reflectance_below_the_gap": 0.225, "electronic_polarisability_Å3_per_formula_unit": 11.5, "static_permittivity_tensor": [[42.2, 0, 0], [0, 42.2, 0], [0, 0, 5.4]], "electronic_permittivity_tensor": [[9.43, 0, 0], [0, 9.43, 0], [0, 0, 4.74]], "born_charges_e": [{"site": "Zr", "mean": 5.15, "tensor": [[6.76, 0, 0], [0, 6.76, 0], [0, 0, 1.93]]}, {"site": "S1", "mean": -2.59, "tensor": [[-3.38, 0, 0], [0, -3.38, 0], [0, 0, -1.0]]}, {"site": "S2", "mean": -2.56, "tensor": [[-3.38, 0, 0], [0, -3.38, 0], [0, 0, -0.93]]}], "infrared_active_frequencies_cm-1": [162, 255, 322, 328], "permittivity_that_each_adds": [21.9, 0.0, 0.01, 0.21], "other_optical_frequencies_cm-1": [24, 56, 164, 253, 315, 352], "highest_polar_longitudinal_frequency_cm-1": 349}, "measured": ["Measured on ZrS2 (CdI2 type, P-3m1): electronic permittivity 9.23 (in the basal plane, 298 K, infrared reflectance).", "Measured on ZrS2 (P-3m1): electronic permittivity 9.23 (in the basal plane, infrared reflectivity).", "Measured on ZrS2 (1T trigonal (phase I), P-3m1): highest zone-centre phonon 332.7 cm⁻¹ (powder, Raman scattering).", "Measured on ZrS2 (P-3m1): highest zone-centre phonon 335 cm⁻¹ (Raman at room temperature).", "Measured on ZrS2 (P-3m1): refractive index 3.14 (in the basal plane).", "Measured on ZrS2 (P-3m1): refractive index 3.14 (at 589 nm, middle principal value).", "Measured on ZrS2 (P-3m1): refractive index 1.74 (at 589 nm, least principal value).", "Measured on ZrS2 (CdI2 type, P-3m1): static permittivity 34.5 (in the basal plane, 298 K, from oscillator fit to reflectance, infrared reflectance).", "Measured on ZrS2 (CdI2 type, P-3m1): static permittivity 34.5 (in the basal plane, 298 K, infrared reflectance)."], "structure": {"cell": {"a": 3.677, "c": 11.854}, "sites": [["Zr", "2b", "1/3", "2/3", 0], ["S", "2a", 0, 0, 0.1216], ["S", "2b", "1/3", "2/3", 0.3785]], "relaxed_in": "r²SCAN+rVV10", "starting_structure": "a calculated one from the Open Quantum Materials Database"}, "ground_state": {"method": "r²SCAN+rVV10", "program": "dft", "energy_above_hull_meV_per_atom": 0, "magnetic_order": "none"}, "notes_on_the_results": {"notes": ["Of the 22.1 that the ions add to the mean permittivity, 21.9 comes from the vibration at 162 cm⁻¹ (kinetic energy 59% S and 41% Zr). The polar vibrations' mean frequency, weighted by what each adds and taken over inverse squares, is 163 cm⁻¹.", "The lowest optical vibration's kinetic energy is 62% Zr and 38% S, and the highest one's 61% S and 39% Zr.", "The remaining notes are on the crystal's structure and ground state.", "The crystal's relaxation began in space group Cmc2_1 with 6 atoms in the primitive cell, and ended within 0.03 Å of the higher symmetry of space group P6_3mc."], "on_the_method": {"known_error": "In our tests against measurements, in r²SCAN, electronic permittivities over 5, in transition metals' compounds, were typically 16% too high (12 crystals), and static ones from 20 to 40 were 16% off (20, mostly measured at room temperature)."}}, "run_times": {"this_property": ["r²SCAN+rVV10 finite-difference Γ-point phonons with their ground state (6 atoms, 128 k-points): 17 s on 16 vCPUs (AMD EPYC).", "r²SCAN DFPT permittivity and Born charges with their ground state (6 atoms, 128 k-points, 500-point k-mesh for the density and further k-points of its own for the field's response): 36 s on 16 vCPUs (Intel Xeon).", "Together these used 14 vCPU-minutes."]}}